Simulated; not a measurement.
{"formula": "VHCl4", "space_group": "C2/c", "property": "relaxed structure and formation energy", "method": {"name": "r²SCAN+U+rVV10 (U = 1 eV on V)", "program": "dft", "known_error": "On oxides and halides with a U in our tests, it missed measured formation enthalpies by 0.03 eV per atom and volumes by 2% on average. Its competing phases and elements may have used any of our builds. Put on one zero, their energies agreed within 0.13 meV per atom in nine of ten, but about one magnetic run in fifty ended in another state."}, "notes": ["A learned potential took the relaxation's first steps, and DFT finished it. No distortion of lower symmetry was looked for, except any that an order of spins or orbitals brings, so the crystal may be unstable against one.", "The hull is built from a list of measured and predicted phases of these elements, in the same method. Most of those were relaxed by a learned potential and then loosely by DFT, which in a few left the potential's cell as it was.", "The energies of the metals with a U, and of O₂, F₂ and Cl₂, each have a shift that is fitted to measured formation enthalpies.", "A label such as Cl1 counts that element's sites, in the structure's order.", "The formation energy is relative to V's fitted energy, H₂ molecules and Cl₂'s fitted energy.", "Our list of phases has no other structure of this formula, so none was compared.", "In our tests on five chlorides and bromides, the gap in r²SCAN with a U was up to 1.5 eV too narrow.", "r²SCAN+U+rVV10 can choose the wrong magnetic order, or give one to a crystal that really has none."], "caution": "Some of these results are doubtful; see the notes after them.", "structure": {"cell": {"a": 5.559, "b": 16.75, "c": 6.158, "beta": 92.88}, "sites": [["V", "4e", 0, 0.0506, 0.25], ["H", "4e", 0, 0.6478, 0.25], ["Cl", "8f", 0.2359, 0.0483, 0.5904], ["Cl", "8f", 0.2455, 0.3475, 0.8833]], "relaxed_in": "r²SCAN+U+rVV10 (U = 1 eV on V)", "before_relaxation": {"source": "a calculated one from the Alexandria database", "space_group": "C2/c", "cell": {"a": 5.716, "b": 17.279, "c": 6.216, "beta": 94.13}, "sites": [["V", "4e", 0, 0.0498, 0.25], ["H", "4e", 0, 0.6445, 0.25], ["Cl", "8f", 0.2273, 0.0458, 0.588], ["Cl", "8f", 0.2489, 0.3498, 0.8718]]}}, "values": {"formation_energy_eV_per_atom": -1.138, "energy_above_hull_meV_per_atom": 52, "band_gap_eV": 1.4, "gap_is_direct": false, "least_direct_gap_eV": 1.45, "density_g_per_cm3": 2.25, "volume_Å3_per_atom": 23.86, "magnetic_order": "ferromagnetic", "kind_of_order_is_decided_in_this_method": false, "net_moment_μB_per_formula_unit": 2.0, "dimensions_of_bonding": 2, "is_polar": false, "nearest_neighbours_Å": {"H–Cl": 1.56, "V–Cl": 2.36}, "neighbours": {"V": "6 Cl (2 at 2.36, 2 at 2.39 and 2 at 2.42 Å) [VCl₆ octahedron, angles 85 to 94°]", "H": "2 Cl at 1.56 Å (174° apart)", "Cl1": "2 V at 2.36 and 2.42 Å (95° apart)", "Cl2": "1 H at 1.56 Å and 1 V at 2.39 Å"}, "shortest_distances_of_other_pairs_Å": {"V–V": 3.51}, "lowest_mixture_of_other_formulas": [{"formula": "VCl3", "space_group": "P-1", "share_of_atoms": 0.667, "formation_energy_eV_per_atom": -1.498, "structure_is_from": "the Materials Project"}, {"formula": "HCl", "space_group": "Cmc2_1", "share_of_atoms": 0.333, "formation_energy_eV_per_atom": -0.576, "structure_is_from": "the Materials Project"}], "energy_above_that_mixture_meV_per_atom": 52}, "notes_on_the_results": {"notes": ["Through its 6 Cl, V shares edges with 2 V.", "The strongest bonds, judged by their lengths, form layers, and the shortest contact between those is Cl–Cl at 3.57 Å.", "The magnetic order is undecided, since the lowest states are too close to rank with confidence.", "The gap depends on the order: in r²SCAN+U+rVV10 and on the same k-points, another state, with opposed spins and no net moment, has a gap that is 0.13 eV wider.", "Occupations of the d shells' natural orbitals, out of 1 for each spin, with U = 1 eV on V: V, majority 0.99 × 2, 0.34, 0.25, 0.16 and minority 0.24, 0.22, 0.10, 0.06 × 2.", "The electrons with a U may settle in several states, and this is the lowest that a search found in this cell.", "The band gap is indirect, from a point near k = (0.37, 0.93, 0.39) to a point near k = (0.43, 0.02, −0.1). Both edges of the gap belong to the majority spin. The least direct gap within one spin lies at a point near k = (0.35, 0.96, 0.44). Here k is in the reciprocal axes of the conventional cell."]}, "run_times": {"relaxation_and_ground_state": ["The learned potential PET-OMat, first guess at the structure, which DFT may not use (12 atoms): 11 s on 4 vCPUs (AMD EPYC).", "r²SCAN+U+rVV10 single point, 9 runs (12 atoms): from 8 s (24 k-points, light settings) to 30 s (36 k-points, spin-polarised) on 4 vCPUs (Intel Xeon), summing to 3.1 min.", "r²SCAN+U+rVV10 single point, 9 runs (spin-polarised, light settings): from 10 s (24 atoms, 12 k-points) to 35 s (48 atoms, 12 k-points) on 16 vCPUs (Intel Xeon), summing to 2.5 min.", "r²SCAN+U+rVV10 search for the lowest filling of the orbitals, 2 runs (12 atoms, 10 k-points, spin-polarised, light settings): 39 s to 3.7 min each on 4 vCPUs (Intel Xeon).", "r²SCAN+U+rVV10 relaxation, 3 runs (spin-polarised): from 22 s (12 atoms, 36 k-points, 8 steps) to 42 s (24 atoms, 72 k-points, 2 steps) on 16 vCPUs (Intel Xeon), summing to 90 s.", "r²SCAN+U+rVV10 single point with band energies, 3 runs (12 atoms, 144 k-points, spin-polarised): from 14 s (bands at 30 k-points) to 25 s (bands at 66 k-points) on 16 vCPUs (Intel Xeon), summing to 62 s.", "Together these used 1.8 vCPU-hours."]}}